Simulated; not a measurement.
{"formula": "ScTiCo2Sb2", "space_group": "Pmn2_1", "property": "magnetic ordering temperature, exchange couplings and magnons", "method": {"name": "r²SCAN linear response, with a classical Monte Carlo", "program": "The DFT code and UppASD 6.0.2"}, "notes": ["The spins are turned slightly, with all the electrons free to relax, and the energy is mapped on E = −Σ J e·e over pairs of unit vectors, so a positive J favours parallel spins.", "The model leaves out anisotropy, which can hold a collinear order against a small gain.", "The Curie–Weiss temperature is much rougher than an ordering temperature, and can have the wrong sign where couplings compete.", "A coupling's neighbours are the number of such pairs that an atom of its first site has, on average.", "An element's sites are numbered as they come in the structure.", "The values leave out spin–orbit coupling.", "The remaining notes are on the crystal's structure and ground state.", "r²SCAN puts the magnetic metals Cr, Fe and Co too low in energy beside many of their compounds, so one that has been made can seem unstable, most of all where that element is among its competing phases."], "caution": "Some of these results are doubtful; see the notes after them.", "values": {"curie_temperature_K": null, "mean_field_temperature_K": null, "curie_weiss_temperature_K": 15, "model_keeps_the_order": false, "magnon_bandwidth_meV": null, "mean_spins_with_what_they_induce_μB": {"Co1": 0.13, "Co2": 0.34}, "chief_couplings": [{"pair": "Co1–Co2", "distance_Å": 4.05, "neighbours": 1, "J_meV": 0.92}, {"pair": "Co1–Co2", "distance_Å": 4.12, "neighbours": 2, "J_meV": 0.56}, {"pair": "Co1–Co2", "distance_Å": 5.85, "neighbours": 2, "J_meV": 0.63}, {"pair": "Co1–Co2", "distance_Å": 6.08, "neighbours": 2, "J_meV": 0.42}, {"pair": "Co1–Co1", "distance_Å": 4.15, "neighbours": 4, "J_meV": 0.35}, {"pair": "Co1–Co1", "distance_Å": 5.96, "neighbours": 2, "J_meV": 0.59}, {"pair": "Co2–Co2", "distance_Å": 4.32, "neighbours": 4, "J_meV": -0.33}]}, "structure": {"cell": {"a": 4.22, "b": 8.429, "c": 5.965}, "sites": [["Sc", "2a", 0, 0.1269, 0], ["Ti", "2a", 0, 0.6234, 0.0103], ["Co", "2a", 0, 0.3831, 0.2626], ["Co", "2a", 0, 0.8633, 0.242], ["Sb", "2a", 0, 0.1284, 0.4978], ["Sb", "2a", 0, 0.6218, 0.5138]], "relaxed_in": "r²SCAN", "starting_structure": "a calculated one from the Open Quantum Materials Database"}, "ground_state": {"method": "r²SCAN", "program": "dft", "energy_above_hull_meV_per_atom": 83, "magnetic_order": "ferromagnetic", "kind_of_order_is_decided_in_this_method": false}, "notes_on_the_results": {"notes": ["No d or f shell in it has a moment of over 0.25 μB, so the model takes the atoms with the largest moments for its spins. Such moments needn't act as rigid spins, so its temperatures may be far off.", "In this calculation it is a metal.", "All of one atom's couplings add up to: Co1 +5.62, Co2 +4.94 meV. The model fades them out between 12 and 24 Å, and each sum is of the faded ones, though the chief couplings are given whole. Couplings that aren't listed change these sums markedly.", "Cooled in UppASD, the model ends in another collinear order, 0.25 meV per spin below this order. That gain is 8.7% of the cooled state's energy. In that state the Co2–Co2 pairs at 4.32 Å that are parallel in this order have a mean cosine of −1.00, and the Co1–Co2 pairs at 6.08 Å that are parallel in this order have a mean cosine of −1.00.", "In a classical Monte Carlo (UppASD) the cooled state orders at 17 K, against 23 K in mean field. Since that state isn't the collinear order that was calculated, neither of its temperatures is given as a value. Couplings from small turns may not hold so far from the calculated order, so they suggest only that turning some spins would lower it. Moments this small change their size as they turn, which the model leaves out, so the temperatures may be wrong by a factor of two or more.", "The response is on a k-mesh of 432 points, with a smearing of 0.1 eV.", "A metal's distant couplings converge slowly. In our test on 142 metals of up to 16 atoms, by the force theorem, a k-mesh 1.5 times as fine, with the couplings faded out by 36 Å, changed the mean-field temperature by a median 1%. It changed those stiffnesses and magnon speeds that we would give as values by a median 3%, and one in ten by over 14%, and it reversed the order's stability against small turns in 9 of the metals.", "The remaining notes are on the crystal's structure and ground state.", "The magnetic order is undecided, since the lowest states are too close to rank with confidence. DFT often gives a metal weak moments that the real one lacks, so this one's may not be real."]}, "run_times": {"this_property": ["r²SCAN single point (12 atoms, 80 k-points, spin-polarised, light settings): 29 s on 4 vCPUs (AMD EPYC).", "r²SCAN single point with exchange couplings (12 atoms, 432 k-points, spin-polarised): 37 min on 16 vCPUs (Intel Xeon).", "UppASD, classical Heisenberg Monte Carlo temperature scan with the model's ground state (4 spins and 2,120 couplings per cell, supercells of some thousands of spins): 6.9 min on 2 vCPUs (AMD EPYC).", "Together these used 10 vCPU-hours."]}}